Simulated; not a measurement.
{"step": "MoH(CO)3* → MoH(CO)2* + CO*", "face": "Mo(110)", "about": "Part of a network of reactions for the thermal atomic layer deposition of Mo on itself. The slab was cut from the crystal at rev-vdW-DF2's lattice (a = 3.149 Å), and is 6.7 Å thick, with its lowest 50% of atoms held. In rev-vdW-DF2's tests of this slab with Cl, CO and an adatom, a finer k-mesh than the energies' moved an energy of adsorption by up to 0.03 eV (1.5%), a wider cell (where the site was the same) by 0.02 eV (0.8%), and more held layers by 0.02 eV (0.9%), where the percentages are of those energies' mean size. ", "method": "Plane-wave PAW DFT in our DFT code. rev-vdW-DF2 made the structures and vibrations, from starts that learned potentials proposed, and r²SCAN+rVV10, optB88-vdW and RPBE are single points on those structures. optB88-vdW is close kin to rev-vdW-DF2, so their agreement shows little, and RPBE has no dispersion, so it binds large fragments too weakly. A star marks what is adsorbed. Each fragment is alone in its cell on a clean face, where a film that grows is crowded and rough. Energies are electronic, with no zero-point energy unless they say so. The slab is Mo64, with its lowest 32 atoms held, in a cell of 1.12 nm² by 25 Å, with a dipole correction. Its k-mesh is 2×2 shifted for structures and 3×3 for energies, which are extrapolated from a Gaussian smearing of 0.2 eV. Each energy had a search for lower electronic states. rev-vdW-DF2's also tested for a magnet, and the other methods have spin only where it found one. Wavenumbers are with the slab held still, so by the reduced mass the stretch of a bond to one of its atoms is too low, by up to about half where that atom is much the lighter. Reactants and products are each at their lowest found, and apart, from runs that aren't among those timed here. Atoms count as bonded within 1.22 times the sum of their covalent radii plus 0.1 Å, and hollows of different stacking aren't told apart.", "search": "The learned potential PET-MAD began 18 scans and 40 guesses with the bonds half made, and refined the lowest, which it also tried at 24 other places. Another learned potential climbed from 32 copies of the lowest tops. DFT tried 3 of the lowest paths, and a lower one may exist. Moves between sites and conformers are taken to be faster than the step. One calculator jumped between all these structures, which is the likely cause of any warning on its trajectory's energy.", "known_errors": ["Against 15 barriers of small molecules on Ru, Rh, Ir and NiAl, derived from measurements (three are those of functionals that match molecular beams, one of them RPBE), the mean absolute error was 0.41 eV (46% of the mean size) in rev-vdW-DF2, 0.50 (55%) in r²SCAN+rVV10, 0.35 (39%) in optB88-vdW and 0.16 (18%) in RPBE. On average rev-vdW-DF2 put the 7 from the gas 0.56 eV (77%) too low, the 5 splittings on the surface 0.29 eV (31%) too low and the 3 recombinations 0.28 eV (22%) too high. In rev-vdW-DF2, 29 differences between them of over 0.2 eV (0.87 on average) were 58% off, and 86% had the right sign. So rev-vdW-DF2 missed our pass mark (0.2 eV and 25%, with differences under 50% off and 85% right in sign). RPBE met it. Trends between faces are barely tested. No measured case had a halogen, a precursor or a large ligand, or was on Mo or a silicide.", "In all 26 whole reactions that were checked against tabulated enthalpies (of metal halides, carbonyls and RuO₄), all four methods put the way from the gaseous precursor to the film too far uphill, by a mean 1.6 to 1.9 eV a molecule (47% to 57% of the mean size). Their spread doesn't show this error, and how it's shared among the steps is unknown.", "A random 162 steps were searched again on PET-MAD alone, about three times as hard and from another seed. In rev-vdW-DF2 its top was over 0.1 eV lower (about 14% of a typical barrier) in 24, and that much higher in 11. Only 10 of the lower ones were converged saddles that lead to the products, and those were at most 0.5 eV lower.", "As a test of the program alone, VASP made r²SCAN+rVV10 single points on the same structures for 1099 steps of smaller fragments without spin. Its barriers differed from our DFT code's by a mean 0.004 eV (0.6% of their mean size), and by at most 0.03."], "outcome": "The top is a saddle that was converged on DFT's forces, with a negative curvature along its mode. DFT relaxations from its two sides gave the structures before and after it. Those could stop at 0.05 eV/Å, so either may be a shelf and no true minimum.", "top_above_the_reactants_eV": {"rev-vdW-DF2": 0.19, "r²SCAN+rVV10": 0.18, "optB88-vdW": 0.18, "RPBE": 0.15, "range": "0.04 eV, 23% of their mean size (0.01 eV without RPBE)"}, "reaction_energy_eV": {"rev-vdW-DF2": -0.17, "r²SCAN+rVV10": -0.21, "optB88-vdW": -0.21, "RPBE": -0.38, "range": "0.21 eV, 87% of their mean size (0.04 eV without RPBE)", "signs": "agree"}, "rates": {"about": "By transition-state theory, at kT/h over the highest in free energy of the top and the two sides, with no tunnelling, diffusion or count of equivalent paths. Where two fragments meet, a constant is per site, and is to be multiplied by both coverages. The adsorbate's atoms vibrate harmonically on a rigid slab, with imaginary modes and those under 50 cm⁻¹ raised to that, which understates the entropy of what is loosely bound.", "°C": [200, 300, 400], "forward": {"rev-vdW-DF2_zero_point_change_to_the_top_eV": -0.01, "rev-vdW-DF2_prefactor_over_the_top_at_300_°C_per_s": "3.3e+12", "log10_rate_constant_per_s": {"rev-vdW-DF2": [10.5, 10.9, 11.1], "r²SCAN+rVV10": [10.7, 11.0, 11.2], "optB88-vdW": [10.6, 11.0, 11.2], "RPBE": [11.0, 11.3, 11.5], "range": [0.5, 0.4, 0.4], "range_without_RPBE": [0.2, 0.1, 0.1]}}, "backward": {"rev-vdW-DF2_zero_point_change_to_the_top_eV": -0.01, "rev-vdW-DF2_prefactor_over_the_top_at_300_°C_per_s": "1.5e+12", "log10_rate_constant_per_s": {"rev-vdW-DF2": [8.4, 9.0, 9.5], "r²SCAN+rVV10": [8.2, 8.9, 9.4], "optB88-vdW": [8.0, 8.8, 9.3], "RPBE": [6.7, 7.6, 8.3], "range": [1.7, 1.4, 1.2], "range_without_RPBE": [0.4, 0.2, 0.2]}}}, "in_rev-vdW-DF2": {"apart": {"MoH(CO)3*": "Mo to 4 Mo; C to 3 Mo (×3); O to 1 Mo; O to 2 Mo; H to 2 Mo", "MoH(CO)2*": "Mo to 4 Mo; C to 3 Mo (×2); O to 1 Mo; H to 1 Mo", "CO*": "C to 2 Mo; O to 1 Mo"}, "along_the_path": {"before": {"eV_against_the_top_on_the_structures_mesh": -0.16, "parting_Mo1–C6_Å": 2.16, "bonded": "Mo to 4 Mo; C to 3 Mo (×3); O to 1 Mo; O to 2 Mo; H to 2 Mo"}, "top": {"eV_against_the_top_on_the_structures_mesh": 0.0, "parting_Mo1–C6_Å": 2.84, "bonded": "Mo to 4 Mo; C to 3 Mo (×2); O to 1 Mo; C to 4 Mo; O to 2 Mo; H to 2 Mo"}, "after": {"eV_against_the_top_on_the_structures_mesh": -0.12, "parting_Mo1–C6_Å": 3.32, "bonded": "Mo to 4 Mo; C to 3 Mo (×3); O to 1 Mo; O to 2 Mo; H to 1 Mo"}}, "at_the_top": {"bonds_to_the_slab_Å": {"Mo1–Mo(s)": [2.42, 2.61, 3.0, 3.0], "C2–Mo(s)": [2.24, 2.3, 2.32], "O3–Mo(s)": [2.09], "C4–Mo(s)": [2.05, 2.38, 2.57], "C6–Mo(s)": [2.02, 2.19, 2.44, 2.52], "O7–Mo(s)": [2.21, 2.28], "H8–Mo(s)": [1.91, 2.15]}, "own_bonds_Å": {"Mo1–C2": 2.05, "C2–O3": 1.3, "Mo1–C4": 2.36, "Mo1–O5": 2.14, "C4–O5": 1.26, "C6–O7": 1.33, "Mo1–H8": 1.94}, "bader_charge_e": -2.87, "bader_charges_e": {"Mo1": 0.88, "C2": -0.08, "O3": -1.06, "C4": 0.15, "O5": -1.11, "C6": -0.16, "O7": -1.07, "H8": -0.43}, "work_function_eV": {"clean": 4.84, "with_it": 4.93}, "d_band_centre_of_the_bonded_atoms_when_clean_eV": -0.21, "largest_move_of_a_slab_atom_Å": 0.2, "wavenumbers_cm-1": "49i 96 134 148 157 200 237 253 279 295 311 338 362 399 412 420 451 459 638 984 1127 1196 1266 1375", "structure_Å": "Mo1 0.00 0.00 1.99; C2 -0.65 1.92 1.66; O3 -0.53 3.11 2.18; C4 2.30 0.43 1.66; O5 1.95 0.18 2.85; C6 0.79 -2.64 1.33; O7 1.01 -3.85 1.84; H8 -1.83 -0.48 1.54; Mo(s) -2.05 1.12 0.11; Mo(s) -1.04 -1.54 0.15; Mo(s) 0.76 1.13 -0.01; Mo(s) 1.72 -1.44 -0.01; Mo(s) -0.21 3.63 0.19; Mo(s) 3.44 1.07 0.09; Mo(s) -0.28 -4.08 0.06; Mo(s) 2.51 -4.05 0.14"}}, "run_times": ["a search for a fragment's poses with the learned potential PET-MAD (72 atoms): 562 s on 16 vCPUs (AMD EPYC).", "a search for a step's saddles with the learned potential PET-MAD (72 atoms): 2,218 s on 16 vCPUs (Intel Xeon).", "rev-vdW-DF2 search for a saddle and its ends in our DFT code, with the learned potential PET-MAD choosing the steps, 2 runs (72 atoms): 403 to 2,054 s each on 16 vCPUs (AMD EPYC).", "rev-vdW-DF2 relaxation of a slab in our DFT code (64 atoms): 29 s on 16 vCPUs (AMD EPYC).", "rev-vdW-DF2 single point on a slab in our DFT code, with a search for lower electronic states, 3 runs (64 to 72 atoms): 20 to 862 s each on 16 vCPUs (AMD EPYC, Intel Xeon).", "r²SCAN+rVV10 single point on a slab in our DFT code, with a search for lower electronic states, 2 runs (64 to 72 atoms): 164 to 166 s each on 16 vCPUs (AMD EPYC).", "optB88-vdW single point on a slab in our DFT code, with a search for lower electronic states, 2 runs (64 to 72 atoms): 41 to 85 s each on 16 vCPUs (AMD EPYC, Intel Xeon).", "RPBE single point on a slab in our DFT code, with a search for lower electronic states, 2 runs (64 to 72 atoms): 45 to 57 s each on 16 vCPUs (AMD EPYC).", "searches for saddles and their ends with a learned potential, and not DFT (72 atoms): 9 s on one shared H100.", "rev-vdW-DF2 force constants of an adsorbate by finite differences in our DFT code, 2 runs (72 atoms): 324 to 351 s each on 16 vCPUs (AMD EPYC)."]}